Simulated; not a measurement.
{"material": "amorphous SiO₂/largely crystalline HfO₂ with an oxide layer of 75% Sr and 25% In", "family": "dipole layers between amorphous silica and largely crystalline hafnia", "design": {"dopant": "Sr", "codopant": "In", "share": 25}, "added_cations_1e14_per_cm2": {"In": 1.81, "Sr": 5.44}, "method": "Learned potentials made this structure. NEP89 quenched the two films, and PET-MAD relaxed them, and then, with every mass set to 25 u, melted the middle of the stack at 5000 K, held it at 3200 K for 4.5 ps, cooled it to 1400 K in 9 ps and then to 100 K, and relaxed it. r²SCAN at 500 eV (PAW, Γ point, dipole correction) then relaxed it for up to 12 steps, towards 0.12 eV/Å. Atoms tagged 0 stayed where the potentials put them, and those tagged 2 moved as one body. The undoped stacks' and crystalline oxides' values were calculated beforehand in the DFT code, with the same PAW files. A threshold shift is the vacuum step of a blank, which is the same stack with a layer of HfO₂, less this stack's.", "check_against_measurements": "This method missed its check: for six elements, differences between mean shifts were 0.32 V off, where 0.25 was allowed and predicting no change gives 0.44. That supports a large change's direction, and not its size. The other quantities are unchecked. No measured shift was compared for In. Measured with Sr alone, in other stacks: the most negative of five caps of unknown dose (Kirsch et al., Applied Physics Letters, 2008), whose shifts were 0.25 to 0.6 V in size (Sivasubramani et al., VLSI Symposium 2007).", "limits": "There is no silicon channel, gate metal or fixed charge, and the layer was put at the interface by hand. The potentials have no explicit long-range electrostatics. PET-MAD's energies favour large dipoles more than r²SCAN's do, so it probably exaggerates differences between layers. The slab's free faces can set its gap. The melt's height is fixed by an assumed volume for each oxide, which the added thickness mostly repeats.", "note": "This is one small glass. Its step scatters from glass to glass by 0.6 to 1.2 V, depending on the layer, so only the mean of many is a prediction. A state's shares are as the DFT code divides it among the atoms, and another division would give other shares.", "zero_of_the_shifts": "The blank only adds HfO₂ to HfO₂, which should shift nothing, yet its vacuum step lies 0.26 ± 0.05 V from that of the stack with no layer, for an unknown cause. So the zero of these shifts is unsure by about that much, and those from the blank were mostly more negative than the measured ones.", "threshold_shift_of_all_cells_V": {"mean": -1.067, "standard_error": 0.08, "cells": 127, "mean_from_the_stack_with_no_layer": -0.805}, "r2SCAN": {"vacuum_step_hafnia_less_silica_eV": 0.091, "slab_gap_eV": 3.541, "highest_filled_state_shares": {"Si": 0.0, "O": 0.95, "Hf": 0.01, "Sr": 0.02, "In": 0.02}, "lowest_empty_state_shares": {"Si": 0.06, "O": 0.59, "Hf": 0.1, "Sr": 0.07, "In": 0.18}, "threshold_shift_V": -0.943, "largest_force_left_eV_per_angstrom": 0.122, "dopants": {"In": {"effective_coordination_number": 3.87, "oxygen_bond_angstrom": 2.046, "share_of_its_oxygens_on_Si": 0.38, "share_of_its_oxygens_on_Hf": 0.5}, "Sr": {"effective_coordination_number": 4.95, "oxygen_bond_angstrom": 2.524, "share_of_its_oxygens_on_Si": 0.5, "share_of_its_oxygens_on_Hf": 0.57}}, "Si_O_Si_bridges": 43, "oxygens_on_one_Si": 10, "O_O_bonds": 0}, "structure_from_the_learned_potentials": {"cell_angstrom": [10.5, 10.5, 29.0], "elements": "Si O Si O O O O O O Si O O O O Si Si O Si O Si O O O O Si O Si Si O O Si O O Si Si Si O O O Si O Si O O O Si Si Si Si O O O O O O O O O O O Si Si O O Si O O Si O O O O O O O Hf Hf O O Hf O O O Hf O O Hf O Hf O O Hf O Hf O O Hf Hf O O Hf O O Hf O O O O Hf Hf Hf O O O O O Hf O Hf O O O O O O O O Hf Hf O O O Hf Hf Hf O O O O O O Hf Hf O Sr O Sr O Sr Sr In In Sr O O O O O O Sr O", "tags": "00010100001101010001111001111001111101100101001000011001000111011110001111212111112121212121211111221211212122221112212222211211122122121222122211111111111111111", "positions_angstrom": [[9.522, 5.212, 6.369], [1.116, 10.161, 7.579], [8.882, 2.516, 6.362], [2.278, 9.693, 11.775], [2.77, 6.05, 5.536], [6.303, 0.697, 17.852], [8.828, 3.955, 5.585], [6.67, 3.954, 8.935], [2.35, 8.626, 5.654], [1.227, 9.735, 5.99], [2.537, 7.165, 12.524], [6.845, 3.308, 15.211], [7.623, 1.512, 6.095], [6.914, 6.451, 10.989], [9.323, 7.994, 6.308], [3.304, 4.372, 9.094], [2.025, 3.406, 5.274], [4.542, 7.228, 8.819], [2.175, 1.933, 7.324], [3.0, 0.388, 10.989], [7.372, 8.689, 9.693], [0.744, 1.794, 9.49], [2.384, 1.81, 11.495], [5.944, 7.46, 8.001], [6.15, 8.318, 6.621], [4.516, 0.47, 11.574], [8.469, 5.813, 11.131], [10.289, 7.905, 9.448], [2.887, 0.301, 9.38], [8.635, 5.38, 7.736], [1.447, 2.0, 5.867], [4.911, 8.017, 10.237], [6.231, 2.353, 10.843], [7.682, 10.277, 12.41], [8.113, 3.494, 16.213], [1.233, 2.747, 10.762], [1.71, 0.561, 5.146], [4.244, 3.1, 9.395], [6.84, 8.845, 12.2], [3.375, 7.465, 6.104], [9.518, 6.581, 5.526], [5.497, 1.664, 12.111], [7.717, 8.217, 6.201], [4.104, 5.749, 9.502], [3.365, 7.484, 7.73], [2.111, 4.739, 6.25], [1.562, 8.165, 11.762], [8.258, 4.146, 8.712], [6.875, 0.624, 7.261], [3.033, 4.495, 7.546], [9.944, 7.774, 7.814], [6.646, 0.917, 12.966], [0.212, 3.176, 11.849], [5.924, 9.937, 6.713], [8.842, 2.826, 7.96], [9.886, 9.455, 9.745], [4.935, 7.755, 5.649], [0.576, 4.932, 6.748], [10.242, 9.147, 5.62], [1.282, 7.794, 10.127], [8.37, 9.941, 9.608], [5.792, 2.693, 9.33], [5.98, 1.523, 8.253], [9.401, 6.865, 10.311], [6.469, 8.003, 10.817], [8.705, 4.433, 10.236], [8.05, 0.36, 10.898], [1.67, 0.915, 8.477], [10.326, 1.927, 5.99], [8.086, 10.448, 8.106], [2.057, 4.093, 10.112], [0.157, 8.314, 12.508], [4.63, 4.804, 16.645], [1.029, 8.995, 15.829], [1.391, 4.655, 23.849], [1.505, 10.236, 17.369], [8.396, 6.1, 22.319], [2.922, 3.302, 14.69], [10.29, 0.638, 18.066], [10.02, 7.735, 19.782], [2.695, 3.813, 18.958], [1.451, 1.296, 20.193], [6.639, 2.264, 21.843], [10.158, 1.906, 19.571], [1.384, 2.212, 23.786], [1.266, 4.99, 16.51], [3.14, 3.507, 23.425], [1.339, 6.386, 20.205], [6.641, 3.514, 23.43], [10.193, 3.836, 18.974], [4.894, 9.906, 23.846], [3.319, 2.035, 19.667], [10.138, 7.507, 21.828], [2.962, 7.844, 19.61], [8.372, 1.218, 20.14], [8.298, 8.658, 19.406], [6.451, 7.655, 19.52], [4.778, 9.809, 17.567], [6.644, 10.234, 22.032], [8.397, 9.912, 23.843], [6.571, 1.834, 19.394], [3.144, 4.978, 22.034], [2.991, 8.762, 17.72], [8.49, 5.129, 18.462], [10.14, 10.233, 22.022], [4.318, 9.797, 15.683], [3.139, 2.257, 21.838], [10.054, 6.448, 18.212], [4.894, 0.849, 22.323], [10.144, 8.761, 23.412], [1.392, 0.846, 22.311], [10.132, 2.261, 21.832], [3.208, 0.816, 18.103], [6.214, 8.372, 17.626], [8.456, 6.179, 20.228], [8.392, 2.219, 23.795], [4.894, 6.096, 22.322], [9.432, 2.864, 15.47], [3.145, 8.759, 23.416], [6.654, 7.512, 21.837], [3.147, 7.506, 21.833], [3.146, 10.23, 22.025], [4.888, 4.658, 23.854], [8.483, 8.309, 15.347], [4.959, 0.955, 20.247], [1.393, 7.464, 23.781], [7.842, 3.104, 17.853], [1.266, 5.177, 18.461], [4.845, 3.901, 14.919], [8.403, 7.468, 23.794], [6.643, 4.985, 22.04], [4.746, 8.824, 19.645], [8.392, 0.853, 22.317], [1.393, 6.092, 22.315], [4.614, 5.026, 18.582], [4.887, 2.214, 23.799], [2.995, 6.336, 18.216], [4.899, 7.465, 23.792], [8.393, 4.662, 23.85], [10.142, 4.979, 22.029], [4.756, 6.336, 20.184], [6.649, 8.762, 23.422], [10.139, 3.508, 23.421], [1.395, 9.906, 23.836], [3.142, 0.758, 14.243], [4.991, 5.569, 13.999], [2.893, 7.224, 15.784], [8.931, 10.462, 13.362], [3.566, 5.191, 12.143], [8.229, 9.745, 17.195], [10.063, 8.944, 14.322], [1.092, 3.133, 15.714], [8.716, 2.888, 12.976], [1.497, 1.153, 15.923], [4.82, 2.726, 13.064], [5.166, 3.26, 19.299], [8.375, 5.102, 16.42], [1.105, 8.896, 19.333], [8.593, 5.423, 12.665], [7.339, 6.471, 14.573], [6.569, 5.804, 18.498]]}, "structure_after_r2SCAN": {"cell_angstrom": [10.5, 10.5, 29.0], "elements": "Si O Si O O O O O O Si O O O O Si Si O Si O Si O O O O Si O Si Si O O Si O O Si Si Si O O O Si O Si O O O Si Si Si Si O O O O O O O O O O O Si Si O O Si O O Si O O O O O O O Hf Hf O O Hf O O O Hf O O Hf O Hf O O Hf O Hf O O Hf Hf O O Hf O O Hf O O O O Hf Hf Hf O O O O O Hf O Hf O O O O O O O O Hf Hf O O O Hf Hf Hf O O O O O O Hf Hf O Sr O Sr O Sr Sr In In Sr O O O O O O Sr O", "tags": "00010100001101010001111001111001111101100101001000011001000111011110001111212111112121212121211111221211212122221112212222211211122122121222122211111111111111111", "positions_angstrom": [[9.522, 5.212, 6.369], [1.116, 10.161, 7.579], [8.882, 2.516, 6.362], [2.167, 9.792, 11.71], [2.77, 6.05, 5.536], [5.969, 1.18, 17.403], [8.828, 3.955, 5.585], [6.67, 3.954, 8.935], [2.35, 8.626, 5.654], [1.227, 9.735, 5.99], [2.368, 7.408, 12.713], [6.609, 3.512, 14.88], [7.623, 1.512, 6.095], [6.967, 6.469, 10.981], [9.323, 7.994, 6.308], [3.341, 4.388, 9.091], [2.025, 3.406, 5.274], [4.542, 7.228, 8.819], [2.175, 1.933, 7.324], [3.035, 0.368, 10.906], [7.421, 8.653, 9.658], [0.719, 1.77, 9.483], [2.453, 1.82, 11.377], [5.944, 7.46, 8.001], [6.15, 8.318, 6.621], [4.556, 0.368, 11.432], [8.506, 5.823, 11.1], [10.311, 7.91, 9.434], [2.909, 0.274, 9.307], [8.635, 5.38, 7.736], [1.447, 2.0, 5.867], [4.931, 8.047, 10.209], [6.157, 2.376, 10.894], [7.684, 10.315, 12.356], [7.842, 3.808, 15.877], [1.267, 2.738, 10.704], [1.71, 0.561, 5.146], [4.239, 3.089, 9.344], [6.871, 8.86, 12.147], [3.375, 7.465, 6.104], [9.518, 6.581, 5.526], [5.421, 1.576, 12.12], [7.717, 8.217, 6.201], [4.119, 5.765, 9.479], [3.365, 7.484, 7.73], [2.111, 4.739, 6.25], [1.45, 8.288, 11.759], [8.258, 4.146, 8.712], [6.875, 0.624, 7.261], [3.033, 4.495, 7.546], [9.944, 7.774, 7.814], [6.623, 0.893, 12.946], [0.349, 3.242, 11.861], [5.924, 9.937, 6.713], [8.842, 2.826, 7.96], [9.902, 9.461, 9.727], [4.935, 7.755, 5.649], [0.576, 4.932, 6.748], [10.242, 9.147, 5.62], [1.3, 7.801, 10.136], [8.379, 9.931, 9.589], [5.787, 2.692, 9.351], [5.98, 1.523, 8.253], [9.45, 6.817, 10.24], [6.486, 8.001, 10.776], [8.724, 4.41, 10.234], [8.009, 0.387, 10.828], [1.67, 0.915, 8.477], [10.326, 1.927, 5.99], [8.086, 10.448, 8.106], [2.034, 4.09, 10.032], [-0.029, 8.385, 12.342], [4.441, 5.334, 16.083], [0.868, 9.425, 15.508], [1.009, 5.159, 23.347], [1.167, 10.691, 17.087], [8.014, 6.604, 21.817], [2.608, 3.679, 14.312], [9.864, 1.038, 17.648], [9.675, 8.23, 19.286], [2.358, 4.291, 18.346], [1.07, 1.804, 19.662], [6.257, 2.768, 21.341], [9.753, 2.387, 19.076], [1.002, 2.715, 23.284], [0.927, 5.495, 15.968], [2.758, 4.011, 22.923], [0.995, 6.86, 19.691], [6.259, 4.018, 22.927], [9.899, 4.319, 18.463], [4.512, 10.409, 23.343], [2.949, 2.558, 19.178], [9.756, 8.011, 21.326], [2.682, 8.274, 19.168], [7.994, 1.689, 19.686], [7.967, 9.155, 18.894], [6.154, 8.104, 19.049], [4.464, 10.276, 17.189], [6.262, 10.738, 21.53], [8.015, 10.416, 23.341], [6.204, 2.318, 18.957], [2.762, 5.482, 21.531], [2.687, 9.263, 17.37], [8.188, 5.599, 17.998], [9.758, 10.737, 21.52], [4.036, 10.131, 15.289], [2.757, 2.761, 21.335], [9.708, 6.932, 17.713], [4.512, 1.352, 21.821], [9.762, 9.264, 22.909], [1.01, 1.349, 21.808], [9.751, 2.765, 21.33], [2.884, 1.313, 17.633], [5.876, 8.825, 17.167], [8.09, 6.692, 19.731], [8.01, 2.723, 23.293], [4.512, 6.6, 21.82], [9.176, 3.146, 15.218], [2.763, 9.263, 22.913], [6.272, 8.016, 21.335], [2.766, 8.009, 21.331], [2.764, 10.734, 21.523], [4.506, 5.161, 23.351], [8.156, 8.493, 15.024], [4.562, 1.444, 19.75], [1.011, 7.968, 23.279], [7.55, 3.512, 17.521], [0.944, 5.69, 17.929], [4.611, 4.077, 14.552], [8.022, 7.972, 23.292], [6.261, 5.488, 21.538], [4.462, 9.284, 19.219], [8.01, 1.356, 21.815], [1.011, 6.595, 21.813], [4.298, 5.502, 18.033], [4.505, 2.718, 23.297], [2.686, 6.813, 17.694], [4.517, 7.968, 23.29], [8.011, 5.166, 23.348], [9.761, 5.482, 21.527], [4.377, 6.795, 19.67], [6.267, 9.266, 22.919], [9.757, 4.012, 22.919], [1.013, 10.409, 23.334], [2.66, 1.023, 13.973], [4.79, 5.467, 13.309], [2.79, 7.786, 15.343], [8.969, 10.618, 13.229], [2.567, 5.151, 12.32], [7.844, 10.236, 16.656], [9.885, 8.97, 14.191], [0.806, 3.563, 15.425], [8.647, 2.919, 12.8], [1.117, 1.6, 15.627], [4.587, 2.465, 13.108], [4.799, 3.741, 18.787], [8.075, 5.424, 15.98], [0.769, 9.391, 18.914], [8.684, 5.451, 12.625], [7.028, 6.655, 14.148], [6.25, 6.253, 18.024]]}, "run_times": ["melt and quench of 2 cells with the learned potential PET-MAD, 64 runs (161 atoms): 3,834 to 8,552 s each on 4 vCPUs (AMD EPYC).", "r²SCAN relaxation, 128 runs (161 atoms): 103 to 1,333 s each on 16 vCPUs (AMD EPYC, Intel Xeon).", "HSE06 single point, 4 runs (161 atoms): 414 to 574 s each on 16 vCPUs (AMD EPYC)."]}